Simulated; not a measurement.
{"material": "amorphous Ti₀.₈Pr₀.₂O₁.₉ on GaN", "family": "amorphous insulators on GaN and silicon carbide", "design": {"channel": "GaN", "host": "Ti", "guest": "Pr", "share": 0.2, "nitrogen": 0}, "what": "one cell of amorphous Ti₀.₈Pr₀.₂O₁.₉", "formula": "Pr8Ti32O76", "method": "Quenched from the melt with the learned potential PET-MAD, which also gave the vibrations, and relaxed with its cell in r²SCAN (our DFT code). The gap with vibrations is from one snapshot, so its difference from the gap at rest is noisy. A gap is at Γ. It passes over one filled level for every 20 anions, and up to as many empty ones that are spread over fewer than ten atoms. Our DFT code is version 0.2.0, and VASP is version 6.6.1, in our patched build r10. PET-MAD gives forces in two ways, as the gradient of its energy and by a quicker direct prediction, which needn't agree with it. This cell was quenched with the gradient, and the glasses in the method's own check against measurements with the direct forces. The optical permittivity is from r²SCAN in VASP.", "check_against_measurements": {"summary": "Barriers for holes were compared with 18 photoemission values from three groups, mostly of simple oxides on GaN. A change of insulator within one group's values was 0.63 eV off, against 1.03 eV for predicting no change, but among the metal oxides alone it was hardly better than predicting no change. Barriers for electrons failed the same check (1.6 eV off, no better than no change), and oxynitrides, the interface's own dipole and the other properties are unchecked.", "properties": {"barrier for holes": {"bar": "missed, with an error in a change of 0.63 eV, where 0.5 was allowed and predicting no change gives 1.03", "least_change_taken_as_resolved": "0.65 eV"}}, "failed": {"barrier for electrons": "an error in a change of 1.63 eV, against a bar of 0.50 and 1.60 for predicting no change"}}, "known_limit": "Against 12 measured cases on GaN and SiC, ten of this method's conduction edges were within about 0.8 eV, as often high as low. MgO's was about 3 eV too low, and that of an oxide of Al and Ti 1.5 eV too high. So a change in the barrier for electrons between insulators was no better than predicting none. Where our DFT code holds a lanthanide's 4f shell in the core, it uses pslibrary's PAW files with an added f projector. That projector was set by agreement with VASP, so a repeat in VASP isn't wholly independent.", "caveats": ["The learned potential treated Pr as La. DFT has Pr with its 4f shell in the core, so the edges leave out any 4f levels.", "By our own rule, a cell is partly crystallised if its cations' strongest Bragg peak is over half a perfect crystal's. Glassy ones have 0.15 to 0.4 of it, and some lie between.", "The hybrid's gaps of these glasses can miss those of real films by about 2 eV either way. Silica's is 9.9 eV against a measured 8.9 (Afanas'ev and Stesmans, 2000), and MgO's barriers on GaN are 2.3 eV for holes and 0.1 for electrons, against a measured 1.2 and 2.8 (Supardan and colleagues, 2019)."], "quench_ps": 14.7, "partly_crystallised": false, "density_g_cm3": 4.082, "optical_permittivity_zz": 4.509, "gap_ev": {"r2scan": 3.394, "hse06": 4.612, "dielectric_dependent_pbe0": 5.104, "dielectric_dependent_pbe0_with_vibrations": 4.579}, "cations": {"Pr": {"anions_around": 7.625, "median_bond_angstrom": 2.472}, "Ti": {"anions_around": 5.219, "median_bond_angstrom": 1.905}}, "largest_force_left_ev_angstrom": 0.065, "structure_from_learned_potential": {"lattice_angstrom": [[11.635, 0.0, 0.0], [0.0, 11.635, 0.0], [0.0, 0.0, 11.635]], "sites_fractional": [["O", 0.2918, 0.9425, 0.7804], ["O", 0.1473, 0.3878, 0.3922], ["O", 0.4436, 0.648, 0.9659], ["O", 0.4806, 0.1181, 0.2937], ["Ti", 0.0094, 0.0805, 0.9328], ["O", 0.1887, 0.9757, 0.5827], ["O", 0.7363, 0.5832, 0.0953], ["Ti", 0.4028, 0.4772, 0.9158], ["Ti", 0.8504, 0.4789, 0.1745], ["Ti", 0.5202, 0.2759, 0.3511], ["O", 0.4777, 0.9331, 0.1504], ["Pr", 0.766, 0.4157, 0.6969], ["Ti", 0.156, 0.7684, 0.9191], ["O", 0.2816, 0.4719, 0.0177], ["Ti", 0.1341, 0.9581, 0.7308], ["O", 0.9631, 0.4161, 0.5431], ["Ti", 0.1168, 0.3779, 0.5594], ["Ti", 0.6016, 0.0216, 0.1041], ["Ti", 0.0655, 0.3041, 0.2719], ["Ti", 0.9711, 0.7495, 0.5779], ["O", 0.2621, 0.7026, 0.8067], ["O", 0.3519, 0.6539, 0.5679], ["O", 0.9259, 0.6535, 0.1967], ["O", 0.7619, 0.7946, 0.3202], ["Ti", 0.0165, 0.5612, 0.7487], ["Ti", 0.3998, 0.7666, 0.8746], ["O", 0.491, 0.1684, 0.512], ["O", 0.9467, 0.4963, 0.0388], ["O", 0.9299, 0.644, 0.4376], ["O", 0.4585, 0.1068, 0.7484], ["O", 0.4745, 0.3956, 0.4584], ["Pr", 0.2814, 0.6399, 0.1572], ["O", 0.573, 0.6747, 0.334], ["O", 0.9526, 0.2248, 0.9342], ["O", 0.8993, 0.6316, 0.6712], ["O", 0.2747, 0.4422, 0.5574], ["Ti", 0.6416, 0.7404, 0.7145], ["Ti", 0.704, 0.6713, 0.2454], ["O", 0.9419, 0.417, 0.296], ["O", 0.949, 0.1832, 0.2647], ["O", 0.1631, 0.1745, 0.3158], ["O", 0.1343, 0.4532, 0.7082], ["O", 0.3443, 0.5378, 0.3144], ["O", 0.0155, 0.8593, 0.6911], ["O", 0.6688, 0.0218, 0.5567], ["Ti", 0.163, 0.0923, 0.4749], ["O", 0.1114, 0.7111, 0.0652], ["O", 0.7446, 0.3387, 0.8903], ["O", 0.7016, 0.1308, 0.17], ["O", 0.6698, 0.7172, 0.8936], ["O", 0.8824, 0.7699, 0.9804], ["O", 0.7604, 0.5322, 0.3028], ["Ti", 0.2618, 0.5802, 0.6683], ["Ti", 0.4397, 0.9597, 0.7318], ["O", 0.5319, 0.1106, 0.0068], ["O", 0.8048, 0.3485, 0.1071], ["Ti", 0.6649, 0.1832, 0.5576], ["O", 0.4693, 0.9088, 0.8941], ["O", 0.0463, 0.6493, 0.8742], ["O", 0.0622, 0.8071, 0.4616], ["O", 0.647, 0.7708, 0.5545], ["Pr", 0.4131, 0.2888, 0.6784], ["Ti", 0.7814, 0.8682, 0.9155], ["O", 0.2265, 0.0183, 0.1867], ["Pr", 0.258, 0.8023, 0.4675], ["O", 0.7397, 0.8698, 0.7593], ["O", 0.0248, 0.8852, 0.2465], ["O", 0.12, 0.6542, 0.6298], ["O", 0.1501, 0.6833, 0.3037], ["O", 0.6878, 0.2305, 0.4016], ["O", 0.8779, 0.9982, 0.8867], ["O", 0.0206, 0.0534, 0.0841], ["O", 0.1339, 0.3288, 0.1391], ["O", 0.5842, 0.7287, 0.1354], ["Ti", 0.3197, 0.1335, 0.2604], ["Ti", 0.0683, 0.0335, 0.2346], ["Ti", 0.3157, 0.4202, 0.399], ["Ti", 0.8827, 0.3606, 0.9513], ["O", 0.3501, 0.2825, 0.3269], ["O", 0.7418, 0.4831, 0.5104], ["Pr", 0.6069, 0.2958, 0.041], ["Ti", 0.2536, 0.2946, 0.0234], ["O", 0.111, 0.916, 0.9009], ["Pr", 0.8622, 0.0132, 0.6726], ["O", 0.6373, 0.5869, 0.6963], ["Ti", 0.5042, 0.8168, 0.2578], ["O", 0.5587, 0.4795, 0.9695], ["O", 0.7889, 0.0166, 0.3651], ["O", 0.8017, 0.2035, 0.6251], ["Pr", 0.3266, 0.0181, 0.9947], ["Ti", 0.7194, 0.8817, 0.4529], ["O", 0.4249, 0.9339, 0.5705], ["Ti", 0.7916, 0.1474, 0.2979], ["O", 0.0511, 0.082, 0.7596], ["O", 0.9296, 0.4454, 0.8178], ["O", 0.563, 0.3471, 0.2294], ["O", 0.3101, 0.0332, 0.4036], ["O", 0.0417, 0.0351, 0.4155], ["O", 0.5605, 0.9122, 0.3748], ["O", 0.3769, 0.4987, 0.7618], ["Ti", 0.013, 0.7422, 0.3161], ["O", 0.2926, 0.8081, 0.9968], ["O", 0.8514, 0.8566, 0.5377], ["O", 0.49, 0.7783, 0.7332], ["Ti", 0.8731, 0.4991, 0.433], ["Ti", 0.4673, 0.0265, 0.4517], ["Pr", 0.554, 0.5795, 0.5057], ["O", 0.3951, 0.319, 0.9122], ["O", 0.6009, 0.3005, 0.6554], ["O", 0.6971, 0.9253, 0.0295], ["Ti", 0.6118, 0.6316, 0.0058], ["O", 0.1503, 0.2262, 0.5671], ["O", 0.3427, 0.2035, 0.1131], ["O", 0.1905, 0.18, 0.9453], ["O", 0.3615, 0.7842, 0.288], ["Ti", 0.9658, 0.6568, 0.0413]]}, "structure_after_r2scan": {"lattice_angstrom": [[11.836, -0.544, 0.104], [-0.544, 11.549, -0.1], [0.104, -0.1, 11.558]], "sites_fractional": [["O", 0.2446, 0.8641, 0.732], ["O", 0.1404, 0.3932, 0.4123], ["O", 0.449, 0.6429, 0.9662], ["O", 0.4592, 0.1287, 0.3142], ["Ti", 0.0222, 0.1205, 0.9414], ["O", 0.2085, 0.0632, 0.6], ["O", 0.7257, 0.5927, 0.1097], ["Ti", 0.4235, 0.4573, 0.9092], ["Ti", 0.8586, 0.5104, 0.171], ["Ti", 0.5145, 0.2883, 0.354], ["O", 0.5052, 0.9364, 0.159], ["Pr", 0.7805, 0.398, 0.6885], ["Ti", 0.192, 0.7997, 0.8865], ["O", 0.3013, 0.458, 0.0166], ["Ti", 0.1451, 0.9969, 0.73], ["O", 0.9579, 0.4401, 0.5515], ["Ti", 0.0906, 0.361, 0.5685], ["Ti", 0.6198, 0.0268, 0.0898], ["Ti", 0.0467, 0.3254, 0.291], ["Ti", 0.9662, 0.789, 0.5543], ["O", 0.2908, 0.6569, 0.8018], ["O", 0.3528, 0.5661, 0.5459], ["O", 0.945, 0.6645, 0.1822], ["O", 0.6827, 0.7913, 0.324], ["Ti", 0.0286, 0.5823, 0.7292], ["Ti", 0.42, 0.7398, 0.8446], ["O", 0.4632, 0.0927, 0.5736], ["O", 0.9517, 0.5254, 0.022], ["O", 0.9196, 0.6716, 0.4227], ["O", 0.3304, 0.0798, 0.7808], ["O", 0.4701, 0.3792, 0.4831], ["Pr", 0.3097, 0.6458, 0.1445], ["O", 0.556, 0.5942, 0.3695], ["O", 0.967, 0.2589, 0.9446], ["O", 0.932, 0.6678, 0.6521], ["O", 0.257, 0.3663, 0.5837], ["Ti", 0.6737, 0.7276, 0.7373], ["Ti", 0.6613, 0.6387, 0.2721], ["O", 0.9541, 0.4527, 0.2943], ["O", 0.9191, 0.2233, 0.3059], ["O", 0.1484, 0.1807, 0.3099], ["O", 0.125, 0.4422, 0.7208], ["O", 0.317, 0.536, 0.3213], ["O", 0.026, 0.906, 0.6635], ["O", 0.6766, 0.005, 0.5881], ["Ti", 0.1342, 0.1009, 0.4615], ["O", 0.1542, 0.72, 0.039], ["O", 0.7515, 0.331, 0.884], ["O", 0.6948, 0.1483, 0.1715], ["O", 0.6737, 0.7336, 0.911], ["O", 0.9117, 0.7887, 0.9788], ["O", 0.7705, 0.5339, 0.3046], ["Ti", 0.2636, 0.5305, 0.6803], ["Ti", 0.3777, 0.9564, 0.6867], ["O", 0.5441, 0.1052, 0.9908], ["O", 0.8089, 0.3737, 0.0981], ["Ti", 0.6532, 0.1641, 0.5721], ["O", 0.471, 0.8951, 0.777], ["O", 0.0649, 0.681, 0.8489], ["O", 0.0906, 0.803, 0.4548], ["O", 0.6533, 0.7623, 0.5693], ["Pr", 0.394, 0.2598, 0.6902], ["Ti", 0.8106, 0.8785, 0.9227], ["O", 0.2307, 0.0319, 0.1677], ["Pr", 0.2629, 0.7154, 0.4547], ["O", 0.7801, 0.861, 0.7646], ["O", 0.045, 0.8715, 0.2159], ["O", 0.1567, 0.6252, 0.6211], ["O", 0.1583, 0.6757, 0.2801], ["O", 0.6555, 0.222, 0.4178], ["O", 0.8888, 0.0211, 0.8934], ["O", 0.0127, 0.0778, 0.0984], ["O", 0.1225, 0.3438, 0.1539], ["O", 0.548, 0.6936, 0.1617], ["Ti", 0.3075, 0.1499, 0.2672], ["Ti", 0.0806, 0.0261, 0.2215], ["Ti", 0.317, 0.4277, 0.4263], ["Ti", 0.8853, 0.383, 0.9449], ["O", 0.3453, 0.2993, 0.3333], ["O", 0.7423, 0.4842, 0.5128], ["Pr", 0.6155, 0.3015, 0.039], ["Ti", 0.2382, 0.3078, 0.0562], ["O", 0.1446, 0.945, 0.904], ["Pr", 0.874, 0.0317, 0.6784], ["O", 0.7018, 0.583, 0.7182], ["Ti", 0.5262, 0.8304, 0.2671], ["O", 0.572, 0.4822, 0.9664], ["O", 0.7682, 0.0232, 0.3665], ["O", 0.7956, 0.2048, 0.6162], ["Pr", 0.3358, 0.0532, 0.9819], ["Ti", 0.699, 0.8865, 0.4773], ["O", 0.3669, 0.8851, 0.5334], ["Ti", 0.7694, 0.1587, 0.3134], ["O", 0.057, 0.111, 0.7778], ["O", 0.9275, 0.4698, 0.8066], ["O", 0.5654, 0.3582, 0.2324], ["O", 0.2765, 0.0428, 0.3935], ["O", 0.0321, 0.0109, 0.3944], ["O", 0.5484, 0.9304, 0.3988], ["O", 0.3958, 0.4641, 0.7529], ["Ti", 0.0339, 0.7436, 0.3047], ["O", 0.3336, 0.8366, 0.9521], ["O", 0.8514, 0.8801, 0.5226], ["O", 0.5173, 0.6851, 0.7351], ["Ti", 0.8718, 0.5173, 0.4347], ["Ti", 0.423, 0.0094, 0.4441], ["Pr", 0.5578, 0.5576, 0.5626], ["O", 0.4284, 0.3031, 0.903], ["O", 0.593, 0.2748, 0.6635], ["O", 0.7151, 0.9291, 0.0345], ["Ti", 0.6102, 0.6357, 0.0187], ["O", 0.0502, 0.2101, 0.5488], ["O", 0.3454, 0.2262, 0.1192], ["O", 0.1848, 0.1932, 0.9592], ["O", 0.3828, 0.7817, 0.2939], ["Ti", 0.0016, 0.6817, 0.0277]]}, "run_times": ["r²SCAN and HSE06 on the channel's crystal in our DFT code (4 atoms): 11 s on 16 vCPUs (Intel Xeon).", "melt and quench of the insulator on the channel with PET-MAD, 10 runs (293 atoms): 763 to 1,952 s each on 16 vCPUs (AMD EPYC, Intel Xeon).", "r²SCAN relaxation of the stack in our DFT code, 10 runs (383 atoms): 670 to 1,276 s each on 16 vCPUs (Intel Xeon).", "melt, quench and vibrations of the glass with PET-MAD, on its energy's gradient, 6 runs (116 atoms): 2,062 to 2,230 s each on 4 vCPUs (Intel Xeon).", "r²SCAN relaxation of the glass in our DFT code, 6 runs (116 atoms): 202 to 1,025 s each on 16 vCPUs (AMD EPYC, Intel Xeon).", "levels of the glass in our DFT code, once with HSE06 and twice with dielectric-dependent PBE0, 6 runs (116 atoms): 675 to 998 s each on 16 vCPUs (Intel Xeon)."]}